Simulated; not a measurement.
{"material": "amorphous Sb₂₃As₉Se₆₈", "family": "chalcogenide glasses", "design": {"Ge": 0, "As": 9, "Sb": 23, "Si": 0, "Ga": 0, "chalcogens": {"Se": 100}}, "nominal_atomic_percent": {"Sb": 23, "As": 9, "Se": 68.0}, "method": "Two learned potentials were used, both NEPs fitted to r²SCAN-D3. The second is the first, fitted further with 1,739 structures of Sb with S, Se or Te. The first cooled 16 melts of about 400 atoms from 1400 K at 0.5 K/ps in LAMMPS. The second cooled 16 melts of about 400 atoms from 1400 K at 0.5 K/ps in LAMMPS. The melts were cooled under 0.1 GPa, which was then released. The density and the number density are the first potential's, at 300 K, over the 16 of its glasses that stayed amorphous. The neighbours are the second's, at 300 K, over the 16 of its own that stayed amorphous, and its density is given apart, as that hasn't been compared with measurements. The mean coordination counts an atom's neighbours, which lie within 1.18 times the sum of the covalent radii. The neighbours are counted in the same way. The rest are means over small cells of about 81 atoms, which the second potential quenched faster, at its own density. r²SCAN-D3 in the DFT code relaxed the atoms without spin, with the volume held, and HSE06 was run on the result. A gap lies between a cell's highest filled and lowest empty levels at Γ. The gap without tail states leaves about four orbitals per hundred atoms out of each band. The formation energy is from the elements' crystals, with no correction. The quench is many orders of magnitude faster than any real melt's, and the glass has no hydrogen or pores, so a deposited film may be denser or lighter. This composition may crystallise or unmix when it is really melted. The potentials' structures are approximate, which can leave the gaps a little too narrow, and the second's haven't been compared with measurements. No glass with Sb and without Ge was compared with measurements. In such selenides the first potential has given Sb four Se at 2.72 Å, where measured Ge–Ga–Sb–Se glasses have three at 2.58 Å, so its network, and with it the density, may be an artefact.", "check_against_measurements": {"summary": "This method's density was compared with 44 bulk chalcogenide glasses. It was 5% low on average and 12% low at worst, and a change between any two was off by 4.4% (root mean square). Between like glasses of one series it did no better than keeping the volume of an atom constant. The error follows the composition, for a reason that is unchecked. Ge–As–Se glasses with at most 25% Ge and at least 60% Se were 6 to 10% too light and GeS₂ 12%, while selenides with 33 to 40% Ge were within 2%, glasses with Ga within about 3%, and tellurides 0 to 5% too light. The number density is the same quantity over the known mean mass, so it has the same errors. No deposited film was compared, and nor was any gap, formation energy or coordination number.", "properties": {"density": {"bar": "met", "least_change_taken_as_resolved": "13%"}, "number density": {"bar": "met", "least_change_taken_as_resolved": "13%"}}}, "density_g_per_cm3": {"mean": 4.903, "standard_error": 0.007}, "atoms_per_nm3": {"mean": 33.383, "standard_error": 0.047}, "mean_coordination": {"mean": 2.446, "standard_error": 0.006}, "formation_energy_ev_per_atom": {"mean": -0.097, "standard_error": 0.001}, "r2scan_gap_ev": null, "r2scan_gap_without_tail_states_ev": {"mean": 1.491, "standard_error": 0.037}, "hse06_gap_ev": null, "hse06_gap_without_tail_states_ev": {"mean": 1.929, "standard_error": 0.045}, "each_glass_density_g_per_cm3": [4.898, 4.944, 4.926, 4.841, 4.91, 4.889, 4.898, 4.885, 4.931, 4.86, 4.909, 4.937, 4.913, 4.913, 4.878, 4.914], "neighbours": {"As": {"As": {"number": 0.031, "distance_angstrom": 2.495}, "Sb": {"number": 0.009, "distance_angstrom": 2.832}, "Se": {"number": 2.988, "distance_angstrom": 2.443}}, "Sb": {"As": {"number": 0.003, "distance_angstrom": 2.832}, "Se": {"number": 3.295, "distance_angstrom": 2.688}}, "Se": {"As": {"number": 0.395, "distance_angstrom": 2.443}, "Sb": {"number": 1.114, "distance_angstrom": 2.688}, "Se": {"number": 0.571, "distance_angstrom": 2.364}}}, "small_cells": {"asked": 6, "relaxed": 6, "with_hse06": 6, "whose_relaxation_ended_early": 0, "with_crystalline_order": 0}, "second_potentials_density_g_per_cm3": {"mean": 4.861, "standard_error": 0.008}, "notes_on_the_results": {"why_null": "Values of r2scan_gap_ev and hse06_gap_ev that aren't known to be sound are left out."}, "run_times": ["the first learned potential's quench at 0.5 K/ps in LAMMPS, 4 melts to a run, 4 runs (400 atoms): 4,205 to 4,381 s each on 4 vCPUs (Intel Xeon).", "the second learned potential's quench at 0.5 K/ps in LAMMPS, 16 melts to a run: 7,398 s on 16 vCPUs (AMD EPYC).", "the second learned potential's quench of small cells in LAMMPS, 6 cells to a run: 102 s on 8 vCPUs (Intel Xeon).", "r²SCAN-D3 relaxation of the atoms in the DFT code, 6 cells to a run: 326 s on 16 vCPUs (AMD EPYC).", "HSE06 single point, 6 cells to a run: 255 s on 16 vCPUs (Intel Xeon).", "r²SCAN-D3 single point, 6 cells to a run: 75 s on 16 vCPUs (Intel Xeon)."]}